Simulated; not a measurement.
{"formula": "Ag8SiS6", "space_group": "Pna2_1", "property": "the gap and the moments in a hybrid functional", "method": {"name": "a hybrid functional, starting from the crystal as relaxed in r²SCAN", "program": "dft", "settings": {"hybrid": "r2SCAN0"}, "run_in": "r²SCAN0", "as_run": ["The DFT code calculated the crystal as relaxed in r²SCAN, with no atom moved, in r²SCAN0, which has 25% exact exchange at every range, with the rest of exchange and correlation from r²SCAN."], "in_general": "Bands and any moments are made self-consistent in the hybrid from the ground state's magnetic order, with atoms held and without spin–orbit coupling. The less a crystal screens, the more exact exchange it needs. In our tests against 125 nonmagnetic solids' measured gaps, HSE06 was mostly nearer where PBE0 gave under 5 eV, which averaged 0.5 too wide. PBE0 was nearer above. Beyond 6.5 eV both fell short. The DFT code gives the levels and the moments, and our own scripts find the band edges among them."}, "notes": ["The DFT code calculated the crystal as relaxed in r²SCAN, with no atom moved, in r²SCAN0, which has 25% exact exchange at every range, with the rest of exchange and correlation from r²SCAN."], "values": {"band_gap_by_r²SCAN0_in_eV": 2.61}, "structure": {"cell": {"a": 15.084, "b": 7.463, "c": 10.571}, "sites": [["Ag", "4a", 0.0125, 0.0155, 0], ["Ag", "4a", 0.0611, 0.2333, 0.2249], ["Ag", "4a", 0.0684, 0.5717, 0.9063], ["Ag", "4a", 0.0888, 0.607, 0.5813], ["Ag", "4a", 0.1325, 0.2682, 0.7569], ["Ag", "4a", 0.2243, 1.0028, 0.9708], ["Ag", "4a", 0.2308, 0.8765, 0.5767], ["Ag", "4a", 0.2404, 0.6299, 0.7915], ["Si", "4a", 0.1233, 0.732, 0.2378], ["S", "4a", 0.0075, 0.7275, 0.1214], ["S", "4a", 0.1137, 0.8259, 0.7559], ["S", "4a", 0.1214, 0.502, 0.3589], ["S", "4a", 0.1204, 0.269, -0.0058], ["S", "4a", 0.1275, 0.9642, 0.3579], ["S", "4a", 0.236, 0.728, 0.1166]], "relaxed_in": "r²SCAN", "starting_structure": "a measured one from the Crystallography Open Database"}, "notes_on_the_results": {"notes": ["Band gap (r²SCAN0): 2.61 eV, direct, at Γ. r²SCAN's own gap is 1.08 eV, and direct."]}, "run_times": {"this_calculation": ["r²SCAN0 single point with band energies (60 atoms, 4 k-points, bands at 1 k-point): 86 s on 32 vCPUs (AMD EPYC)."]}}